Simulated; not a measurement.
{"formula": "Rb2KScF6", "space_group": "P2_1/c", "property": "elastic stiffness", "method": {"name": "r²SCAN, from the stresses under strains of about 1% with the atoms relaxed, at 0 K", "program": "dft", "known_error": "In our tests of r²SCAN on semiconductors and insulators without moments, the bulk modulus was typically 6% from the measured one (167 crystals), and the shear modulus 4%, mostly too high (57)."}, "notes": ["The constants are the independent ones, in Voigt's notation, with x along a and y in the plane of a and b.", "The first three moduli are a polycrystal's, as Hill's means of Reuss's and Voigt's bounds, and they give the sound speeds and the Debye temperature. The hydrostatic bulk modulus is a single crystal's, in the limit of zero pressure. The minimum conductivity is Cahill's estimate of what vibrations alone would carry in the same solid fully disordered, at high temperature, and isn't the crystal's.", "An elastically stable crystal can still have unstable vibrations.", "The remaining notes are on the crystal's structure and ground state.", "The gap of a halide in r²SCAN is typically 25 to 35% too narrow, by our tests."], "values": {"bulk_modulus_GPa": 38.4, "shear_modulus_GPa": 13.9, "young_modulus_GPa": 37.3, "poisson_ratio": 0.34, "elastically_stable": true, "elastic_constants_GPa": {"C11": 53.0, "C12": 35.5, "C13": 29.2, "C22": 51.5, "C23": 23.0, "C33": 67.0, "C44": 13.5, "C55": 12.0, "C66": 21.0, "C15": -1.5, "C25": 1.4, "C35": -1.4, "C46": 2.4}, "density_g_per_cm3": 3.36, "hydrostatic_bulk_modulus_GPa": 38.3, "bulk_modulus_bounds_GPa": [38.3, 38.5], "shear_modulus_bounds_GPa": [13.0, 14.9], "universal_anisotropy_index": 0.74, "bulk_over_shear_modulus": 2.76, "young_moduli_along_x_y_z_GPa": [25.1, 27.0, 50.4], "linear_compressibilities_along_x_y_z_per_TPa": [7.15, 10.9, 8.09], "longitudinal_sound_speed_km_per_s": 4.12, "transverse_sound_speed_km_per_s": 2.04, "mean_sound_speed_km_per_s": 2.29, "debye_temperature_K": 259, "minimum_lattice_thermal_conductivity_W_per_m_K": 0.66}, "structure": {"cell": {"a": 6.345, "b": 6.39, "c": 10.987, "beta": 125.09}, "sites": [["Rb", "4e", 0.2567, 0.0318, 0.7501], ["K", "2a", 0, 0, 0], ["Sc", "2d", 0.5, 0, 0.5], ["F", "4e", 0.2155, 0.0193, 0.2808], ["F", "4e", 0.2785, 0.6863, 0.0318], ["F", "4e", 0.355, 0.2457, 0.0375]], "relaxed_in": "r²SCAN", "starting_structure": "a measured one from the Crystallography Open Database"}, "ground_state": {"method": "r²SCAN", "program": "dft", "energy_above_hull_meV_per_atom": 0, "magnetic_order": "none"}, "run_times": {"this_property": ["r²SCAN relaxation in a fixed cell for the elastic constants, 9 runs (20 atoms, 60 k-points): from 15 s to 27 s (both of those: 4 steps) on 16 vCPUs (AMD EPYC), summing to 2.7 min."]}}